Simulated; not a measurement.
{"material": "amorphous SiO₂/largely crystalline HfO₂ with an oxide layer of 75% Ca and 25% V", "family": "dipole layers between amorphous silica and largely crystalline hafnia", "design": {"dopant": "Ca", "codopant": "V", "share": 25}, "added_cations_1e14_per_cm2": {"Ca": 5.44, "V": 1.81}, "method": "Learned potentials made this structure. NEP89 quenched the two films, and PET-MAD relaxed them, and then, with every mass set to 25 u, melted the middle of the stack at 5000 K, held it at 3200 K for 4.5 ps, cooled it to 1400 K in 9 ps and then to 100 K, and relaxed it. r²SCAN at 500 eV (PAW, Γ point, dipole correction) then relaxed it for up to 12 steps, towards 0.12 eV/Å. Atoms tagged 0 stayed where the potentials put them, and those tagged 2 moved as one body. The undoped stacks' and crystalline oxides' values were calculated beforehand in the DFT code, with the same PAW files. A threshold shift is the vacuum step of a blank, which is the same stack with a layer of HfO₂, less this stack's.", "check_against_measurements": "This method missed its check: for six elements, differences between mean shifts were 0.32 V off, where 0.25 was allowed and predicting no change gives 0.44. That supports a large change's direction, and not its size. The other quantities are unchecked. No measured shift was compared for Ca. No measured shift was compared for V.", "limits": "There is no silicon channel, gate metal or fixed charge, and the layer was put at the interface by hand. The potentials have no explicit long-range electrostatics. PET-MAD's energies favour large dipoles more than r²SCAN's do, so it probably exaggerates differences between layers. The slab's free faces can set its gap. The melt's height is fixed by an assumed volume for each oxide, which the added thickness mostly repeats.", "note": "This is one small glass. Its step scatters from glass to glass by 0.6 to 1.2 V, depending on the layer, so only the mean of many is a prediction. A state's shares are as the DFT code divides it among the atoms, and another division would give other shares.", "zero_of_the_shifts": "The blank only adds HfO₂ to HfO₂, which should shift nothing, yet its vacuum step lies 0.26 ± 0.05 V from that of the stack with no layer, for an unknown cause. So the zero of these shifts is unsure by about that much, and those from the blank were mostly more negative than the measured ones.", "threshold_shift_of_all_cells_V": {"mean": -0.585, "standard_error": 0.078, "cells": 127, "mean_from_the_stack_with_no_layer": -0.326}, "r2SCAN": {"vacuum_step_hafnia_less_silica_eV": -0.683, "slab_gap_eV": 2.242, "highest_filled_state_shares": {"O": 0.95, "Si": 0.0, "Hf": 0.05, "Ca": 0.0, "V": 0.0}, "lowest_empty_state_shares": {"O": 0.24, "Si": 0.01, "Hf": 0.0, "Ca": 0.02, "V": 0.73}, "threshold_shift_V": -0.419, "largest_force_left_eV_per_angstrom": 0.058, "dopants": {"Ca": {"effective_coordination_number": 4.93, "oxygen_bond_angstrom": 2.326, "share_of_its_oxygens_on_Si": 0.26, "share_of_its_oxygens_on_Hf": 0.65}, "V": {"effective_coordination_number": 4.06, "oxygen_bond_angstrom": 1.739, "share_of_its_oxygens_on_Si": 0.33, "share_of_its_oxygens_on_Hf": 0.33}}, "Si_O_Si_bridges": 42, "oxygens_on_one_Si": 11, "O_O_bonds": 0}, "structure_from_the_learned_potentials": {"cell_angstrom": [10.5, 10.5, 29.0], "elements": "O Si O Si O O Si Si O Si O Si O O O O Si O O O O Si Si O O O Si O O O O O Si O O O O Si O O O O Si O O Si Si Si O O O Si O O Si O O O O O O Si Si O O O O O Si Si Si Si O O O O O Hf O Hf O Hf O O O O Hf O O O Hf O O O Hf Hf O O O O O Hf O O O Hf O O O O O Hf Hf Hf Hf Hf Hf O O Hf O O O O Hf Hf O Hf O O Hf O Hf O O O O Hf Hf Hf O O O O O Ca Ca O O Ca O Ca O O O V O O O O Ca V Ca", "tags": "1100011110000011101010000110011010101000100101000000110010011111111111001212111211112212122112111112212212221221121221222122121222221111221212111111111111111111111", "positions_angstrom": [[3.5, 8.84, 10.888], [6.808, 3.628, 11.041], [5.775, 4.204, 5.596], [0.482, 7.724, 6.24], [7.397, 4.171, 7.606], [2.702, 3.634, 10.005], [5.668, 0.792, 10.187], [4.396, 7.912, 11.885], [5.405, 3.833, 11.802], [7.151, 4.893, 6.159], [1.87, 5.605, 8.475], [2.647, 4.184, 8.485], [4.549, 8.046, 6.497], [10.038, 4.964, 7.471], [6.534, 2.418, 9.682], [5.327, 6.899, 11.022], [6.378, 6.496, 9.876], [0.224, 9.252, 5.695], [7.548, 7.663, 9.789], [6.677, 8.81, 7.61], [5.289, 1.045, 11.665], [1.114, 0.074, 6.148], [10.056, 5.0, 5.84], [2.691, 8.866, 8.4], [0.391, 0.531, 7.516], [1.287, 4.996, 11.789], [8.786, 6.178, 13.939], [0.072, 7.45, 7.815], [1.223, 1.496, 5.366], [10.205, 5.961, 10.005], [0.84, 2.34, 11.491], [8.544, 4.627, 5.335], [3.119, 9.814, 9.665], [0.797, 4.043, 5.359], [3.008, 3.094, 12.559], [3.434, 2.932, 5.651], [6.874, 10.271, 9.825], [5.918, 7.465, 7.128], [4.088, 4.281, 7.75], [10.306, 6.548, 5.357], [4.603, 7.001, 15.195], [8.363, 1.619, 7.701], [0.286, 5.98, 8.496], [7.005, 5.033, 10.21], [2.669, 10.062, 6.201], [4.485, 3.523, 13.089], [9.507, 0.617, 8.323], [7.537, 9.067, 8.956], [5.611, 6.534, 8.421], [2.092, 7.518, 6.188], [8.942, 9.605, 8.428], [4.738, 3.371, 6.553], [7.98, 3.004, 11.845], [9.881, 1.081, 9.826], [7.131, 2.637, 8.091], [1.788, 3.089, 7.613], [4.346, 4.865, 13.963], [5.706, 2.26, 7.324], [6.842, 6.506, 6.191], [2.109, 6.025, 14.892], [4.381, 0.306, 9.279], [0.566, 0.828, 10.909], [3.548, 6.27, 14.218], [3.374, 7.029, 12.79], [8.578, 7.736, 13.464], [5.217, 8.893, 12.825], [0.39, 8.655, 14.617], [1.883, 0.232, 10.176], [1.935, 3.555, 11.441], [0.043, 6.064, 11.619], [1.808, 2.898, 5.975], [3.081, 8.616, 6.835], [9.731, 6.149, 15.244], [2.118, 9.106, 23.661], [7.721, 1.937, 15.398], [5.618, 9.104, 23.657], [9.12, 0.247, 20.076], [1.956, 9.311, 18.082], [9.102, 1.849, 18.178], [3.869, 2.706, 23.223], [5.512, 10.433, 15.545], [4.01, 1.138, 19.398], [0.816, 5.634, 17.672], [0.13, 8.148, 18.054], [3.871, 4.176, 21.832], [7.371, 4.175, 21.841], [2.241, 4.19, 18.244], [2.127, 6.663, 23.605], [2.288, 7.995, 19.562], [0.368, 4.179, 21.844], [7.368, 2.702, 23.227], [2.358, 8.266, 16.544], [5.67, 0.286, 20.053], [9.118, 6.662, 23.612], [3.949, 6.732, 19.524], [0.512, 6.725, 19.464], [0.06, 1.833, 15.166], [0.85, 0.513, 17.466], [2.115, 5.457, 19.984], [2.122, 3.855, 23.653], [7.372, 1.45, 21.641], [5.884, 1.96, 15.84], [3.877, 6.704, 21.646], [0.361, 1.453, 21.646], [2.214, 2.969, 16.622], [5.621, 5.293, 22.129], [0.366, 9.424, 21.847], [7.371, 6.702, 21.65], [7.324, 10.226, 17.876], [3.867, 9.424, 21.84], [9.116, 3.853, 23.661], [5.605, 4.012, 18.444], [0.876, 6.988, 16.073], [3.87, 7.955, 23.233], [0.204, 1.36, 19.41], [0.368, 7.958, 23.24], [9.118, 5.294, 22.136], [2.056, 0.394, 19.853], [5.62, 1.41, 23.593], [7.369, 7.954, 23.237], [3.867, 1.449, 21.641], [7.207, 3.226, 19.342], [7.371, 9.422, 21.842], [5.62, 6.66, 23.606], [6.134, 5.907, 15.925], [0.367, 2.706, 23.231], [5.518, 5.449, 20.022], [5.62, 0.038, 22.124], [0.371, 6.705, 21.655], [9.116, 9.105, 23.665], [2.117, 0.041, 22.129], [5.616, 3.852, 23.653], [5.677, 9.343, 17.312], [5.28, 8.01, 18.842], [7.034, 5.438, 17.72], [9.279, 5.779, 19.837], [2.117, 1.414, 23.597], [9.117, 0.042, 22.13], [7.426, 1.234, 19.328], [2.122, 5.295, 22.131], [2.504, 0.7, 15.064], [9.115, 1.411, 23.604], [3.736, 3.102, 19.145], [5.532, 3.94, 16.373], [4.977, 2.343, 14.071], [6.802, 8.867, 14.281], [4.13, 0.292, 13.424], [6.686, 7.878, 16.385], [3.803, 10.226, 17.956], [9.034, 0.394, 16.413], [7.322, 5.648, 14.381], [7.299, 6.962, 19.372], [0.213, 7.617, 12.08], [9.394, 5.432, 12.617], [3.878, 5.465, 17.953], [1.468, 1.534, 16.01], [0.085, 10.412, 12.159], [0.686, 3.219, 19.112], [5.586, 1.815, 17.94], [8.808, 10.102, 13.98], [8.984, 1.896, 13.408], [9.981, 8.973, 13.275], [9.033, 4.146, 18.214]]}, "structure_after_r2SCAN": {"cell_angstrom": [10.5, 10.5, 29.0], "elements": "O Si O Si O O Si Si O Si O Si O O O O Si O O O O Si Si O O O Si O O O O O Si O O O O Si O O O O Si O O Si Si Si O O O Si O O Si O O O O O O Si Si O O O O O Si Si Si Si O O O O O Hf O Hf O Hf O O O O Hf O O O Hf O O O Hf Hf O O O O O Hf O O O Hf O O O O O Hf Hf Hf Hf Hf Hf O O Hf O O O O Hf Hf O Hf O O Hf O Hf O O O O Hf Hf Hf O O O O O Ca Ca O O Ca O Ca O O O V O O O O Ca V Ca", "tags": "1100011110000011101010000110011010101000100101000000110010011111111111001212111211112212122112111112212212221221121221222122121222221111221212111111111111111111111", "positions_angstrom": [[3.567, 8.945, 10.839], [6.853, 3.667, 10.992], [5.775, 4.204, 5.596], [0.482, 7.724, 6.24], [7.397, 4.171, 7.606], [2.783, 3.618, 9.983], [5.7, 0.819, 10.122], [4.479, 8.007, 11.812], [5.435, 3.886, 11.694], [7.151, 4.893, 6.159], [1.87, 5.605, 8.475], [2.647, 4.184, 8.485], [4.549, 8.046, 6.497], [10.038, 4.964, 7.471], [6.569, 2.43, 9.663], [5.324, 6.902, 10.976], [6.396, 6.504, 9.859], [0.224, 9.252, 5.695], [7.561, 7.67, 9.782], [6.677, 8.81, 7.61], [5.272, 1.144, 11.564], [1.114, 0.074, 6.148], [10.056, 5.0, 5.84], [2.691, 8.866, 8.4], [0.391, 0.531, 7.516], [1.454, 5.073, 11.723], [9.003, 6.303, 13.92], [0.072, 7.45, 7.815], [1.223, 1.496, 5.366], [10.234, 5.959, 10.01], [0.893, 2.425, 11.434], [8.544, 4.627, 5.335], [3.186, 9.876, 9.591], [0.797, 4.043, 5.359], [3.084, 3.133, 12.556], [3.434, 2.932, 5.651], [6.912, 10.283, 9.838], [5.918, 7.465, 7.128], [4.088, 4.281, 7.75], [10.306, 6.548, 5.357], [4.84, 7.152, 15.013], [8.363, 1.619, 7.701], [0.286, 5.98, 8.496], [7.065, 5.062, 10.163], [2.669, 10.062, 6.201], [4.571, 3.604, 13.024], [9.507, 0.617, 8.323], [7.537, 9.067, 8.956], [5.611, 6.534, 8.421], [2.092, 7.518, 6.188], [8.942, 9.605, 8.428], [4.738, 3.371, 6.553], [8.041, 3.064, 11.777], [9.924, 1.106, 9.809], [7.131, 2.637, 8.091], [1.788, 3.089, 7.613], [4.456, 4.975, 13.837], [5.706, 2.26, 7.324], [6.842, 6.506, 6.191], [2.319, 6.13, 14.856], [4.471, 0.313, 9.157], [0.7, 0.912, 10.798], [3.725, 6.398, 14.134], [3.444, 7.193, 12.748], [8.819, 7.842, 13.371], [5.411, 8.968, 12.662], [0.58, 8.837, 14.52], [2.002, 0.399, 10.004], [2.038, 3.602, 11.423], [0.196, 6.122, 11.585], [1.808, 2.898, 5.975], [3.081, 8.616, 6.835], [9.941, 6.325, 15.232], [2.679, 9.342, 23.402], [8.137, 2.137, 15.154], [6.179, 9.34, 23.398], [9.685, 0.467, 19.819], [2.446, 9.537, 17.79], [9.632, 2.09, 17.934], [4.43, 2.942, 22.964], [5.944, 10.621, 15.368], [4.527, 1.356, 19.164], [1.274, 5.843, 17.481], [0.58, 8.358, 17.845], [4.432, 4.412, 21.573], [7.931, 4.41, 21.582], [2.774, 4.442, 17.944], [2.688, 6.899, 23.346], [2.824, 8.206, 19.243], [0.929, 4.414, 21.585], [7.928, 2.938, 22.968], [2.686, 8.513, 16.218], [6.204, 0.488, 19.783], [9.678, 6.898, 23.353], [4.483, 6.959, 19.284], [1.04, 6.938, 19.243], [0.447, 2.095, 14.962], [1.324, 0.751, 17.239], [2.68, 5.68, 19.713], [2.683, 4.09, 23.394], [7.933, 1.685, 21.382], [6.31, 2.16, 15.625], [4.437, 6.94, 21.387], [0.922, 1.688, 21.387], [2.709, 3.201, 16.329], [6.182, 5.529, 21.87], [0.927, 9.66, 21.588], [7.932, 6.938, 21.391], [7.916, 10.399, 17.664], [4.428, 9.66, 21.581], [9.677, 4.089, 23.402], [6.142, 4.198, 18.25], [1.134, 7.248, 15.937], [4.43, 8.191, 22.974], [0.749, 1.61, 19.164], [0.929, 8.193, 22.981], [9.679, 5.53, 21.877], [2.586, 0.623, 19.604], [6.18, 1.646, 23.334], [7.929, 8.19, 22.978], [4.428, 1.685, 21.382], [7.747, 3.423, 19.09], [7.931, 9.657, 21.583], [6.181, 6.896, 23.347], [6.358, 6.128, 15.843], [0.928, 2.942, 22.972], [6.045, 5.657, 19.774], [6.18, 0.274, 21.864], [0.931, 6.941, 21.396], [9.677, 9.341, 23.406], [2.678, 0.277, 21.87], [6.177, 4.088, 23.394], [6.192, 9.619, 17.178], [5.816, 8.254, 18.676], [7.49, 5.651, 17.507], [9.812, 5.985, 19.603], [2.677, 1.65, 23.338], [9.678, 0.277, 21.871], [7.987, 1.437, 19.095], [2.682, 5.53, 21.872], [2.799, 0.812, 14.898], [9.675, 1.647, 23.345], [4.248, 3.316, 18.847], [5.973, 4.102, 16.189], [5.175, 2.465, 13.981], [7.042, 8.99, 14.08], [4.409, 0.345, 13.412], [6.998, 8.088, 16.194], [4.289, 10.43, 17.719], [9.488, 0.598, 16.16], [7.516, 5.81, 14.289], [7.841, 7.181, 19.129], [0.411, 7.68, 11.988], [9.611, 5.489, 12.642], [4.447, 5.733, 17.654], [1.861, 1.791, 15.796], [0.362, 10.448, 12.039], [1.259, 3.451, 18.827], [6.12, 1.966, 17.713], [9.028, 10.252, 13.763], [9.342, 2.096, 13.206], [10.186, 9.08, 13.143], [9.549, 4.392, 17.9]]}, "run_times": ["melt and quench of 2 cells with the learned potential PET-MAD, 64 runs (163 atoms): 2,409 to 5,309 s each on 4 vCPUs (AMD EPYC, Intel Xeon).", "r²SCAN relaxation, 127 runs (163 atoms): 123 to 1,104 s each on 16 vCPUs (AMD EPYC, Intel Xeon).", "HSE06 single point, 4 runs (163 atoms): 705 to 958 s each on 16 vCPUs (AMD EPYC, Intel Xeon)."]}